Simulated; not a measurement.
{"formula": "C6H8AuN3", "space_group": "C2/m", "property": "orbital make-up of the electronic states", "method": {"name": "r²SCAN+rVV10, with Löwdin's projections of the states", "program": "our DFT code", "known_error": "In our tests on 61 crystals, our DFT code and VASP agreed within 0.05 eV on a centre and 1 point on a share nine times in ten, but another choice of orbitals often changes a share by 10 to 60% of itself, and typically moves a centre by 0.1 eV, or by 0.3 for an early metal's d and 0.7 for a metal's p."}, "notes": ["Our DFT code projects the states on free atoms' orbitals, made orthogonal by Löwdin's method, and our own script averages over energy, so counts and shares are approximate.", "A shell's centre is the mean energy of the middle 80% of its filled states, over all its element's atoms, and its marks are the means around their 10% and 90% points. Its count includes its share of the bonds, so a formally empty shell has one too.", "Energies are from the valence-band top, and states are counted down to −12 eV. A shell may have gaps between its marks, so its centre is a mean and needn't be a level. Weight in a distant band can pull a mark far out, and the centre too.", "The shares of the highest filled and the lowest empty state are means over any states that are degenerate with them. Those within 0.3 eV can differ, since a flatter band nearby can outweigh that state.", "The rest of the states lies in shells that aren't named, such as most elements' outer s, or in no orbital, as between the atoms. Most metals' empty p shells aren't projected on, so their neighbours' counts and shares take in part of that weight.", "These states are calculated without spin–orbit coupling, which would split Au 5d.", "The remaining notes are on the crystal's structure and ground state.", "With spin–orbit coupling a gap in r²SCAN+rVV10 is usually too narrow, so it needn't be nearer the real one than the gap without."], "caution": "Some of these results are doubtful; see the notes after them.", "values": {"filled_shells": {"Au 5d": {"electrons_per_atom": 9.5, "centre_eV": -3.57, "lower_mark_eV": -6.1, "upper_mark_eV": -2.4}, "C 2p": {"electrons_per_atom": 2.8, "centre_eV": -6.17, "lower_mark_eV": -10.1, "upper_mark_eV": -2.5}, "N 2p": {"electrons_per_atom": 3.2, "centre_eV": -5.52, "lower_mark_eV": -10.4, "upper_mark_eV": -2.7}, "H 1s": {"electrons_per_atom": 0.6, "centre_eV": -7.02, "lower_mark_eV": -10.5, "upper_mark_eV": -4.8}}, "shares_within_0.3_eV_of_the_valence_band_top_percent": {"Au 5d": 53, "C 2p": 10, "N 2p": 2, "the rest": 34}, "shares_within_0.3_eV_of_the_conduction_band_bottom_percent": {"C 2p": 34, "N 2p": 29, "Au 5d": 1, "H 1s": 1, "the rest": 34}, "shares_of_the_highest_filled_state_percent": {"Au 5d": 54, "C 2p": 10, "N 2p": 1, "the rest": 34}, "shares_of_the_lowest_empty_state_percent": {"C 2p": 34, "N 2p": 30, "H 1s": 1, "the rest": 34}}, "structure": {"cell": {"a": 15.543, "b": 6.16, "c": 7.901, "beta": 107.56}, "sites": [["Au", "2a", 0, 0, 0], ["Au", "2b", 0, 0.5, 0], ["C", "4i", 0.0576, 0, 0.2609], ["C", "4i", 0.2192, 0, 0.9197], ["C", "4i", 0.2478, 0, 0.0998], ["C", "4i", 0.2965, 0, 0.6834], ["C", "4i", 0.371, 0, 0.0069], ["C", "4i", 0.3993, 0, 0.3326], ["N", "4i", 0.0948, 0, 0.4127], ["N", "4i", 0.2956, 0, 0.866], ["N", "4i", 0.3408, 0, 0.1504], ["H", "4i", 0.1522, 0, 0.8262], ["H", "4i", 0.2102, 0, 0.1944], ["H", "4i", 0.3665, 0, 0.684], ["H", "4i", 0.4687, 0, 0.3282], ["H", "8j", 0.1117, 0.3538, 0.5984], ["H", "8j", 0.238, 0.3566, 0.3851]], "relaxed_in": "r²SCAN+rVV10", "starting_structure": "a measured one from the Crystallography Open Database"}, "ground_state": {"method": "r²SCAN+rVV10", "program": "our DFT code", "energy_above_hull_meV_per_atom": 231, "magnetic_order": "none"}, "notes_on_the_results": {"notes": ["What a shell has below the lowest energy that is counted, as in the 2s bands of N, O and F, is left out, so its count can be short. That limit may run through a band here, so the marks and centres of C 2p, N 2p and H 1s may depend on it.", "The remaining notes are on the crystal's structure and ground state.", "In our tests on crystals of molecules, so narrow a gap in r²SCAN+rVV10 was typically 25 to 40% narrower than HSE06's."]}, "run_times": {"this_property": ["Our DFT code, r²SCAN+rVV10 single point with density of states (36 atoms, 100 k-points, 800-point k-mesh for the density of states): 67 s on 16 vCPUs (AMD EPYC)."]}}